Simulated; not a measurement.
{"formula": "VN3S2Br2", "space_group": "P-1", "property": "effective masses", "method": {"name": "r²SCAN+rVV10 without spin–orbit coupling or phonons, as the bare bands' conductivity masses, averaged over each edge's carriers at 300 K", "program": "The DFT code and BoltzTraP2 26.3.1"}, "notes": ["A carrier's mass is the harmonic mean over directions.", "The distance to the next band is the least at one k-point, among the states within 0.1 eV of the edge.", "Coordinates of k are in the reciprocal axes of the conventional cell."], "caution": "Some of these results are doubtful; see the notes after them.", "values": {"electron_mass_mₑ": 9.1, "electron_masses_by_direction_mₑ": {"at 10° from [101]": 4.6, "at 15° from [1−10]": 14, "at 9° from [11−1]": 22}, "electron_density_of_states_mass_mₑ": 11, "effective_density_of_conduction_states_at_300_K_per_cm3": 9.4e+20, "conduction_bottom_at": "near k = (0.58, 0.37, 0.19)", "distance_to_the_next_conduction_band_eV": 0.01, "hole_mass_mₑ": 2.7, "hole_masses_by_direction_mₑ": {"at 6° from b": 1.6, "at 17° from [10−1]": 3.2, "at 19° from [101]": 6.7}, "hole_density_of_states_mass_mₑ": 4.0, "effective_density_of_valence_states_at_300_K_per_cm3": 2e+20, "valence_top_at": "near k = (0.23, 0.53, 0.19)", "distance_to_the_next_valence_band_eV": 0.22}, "structure": {"cell": {"a": 5.922, "b": 7.405, "c": 7.967, "alpha": 89.14, "beta": 80.05, "gamma": 71.31}, "sites": [["V", "2i", 0.2425, 0.4891, 0.3634], ["N", "2i", 0.0553, 0.1491, 0.8671], ["N", "2i", 0.0751, 0.3762, 0.61], ["N", "2i", 0.3426, 0.5953, 0.1852], ["S", "2i", 0.2216, 0.2052, 0.7124], ["S", "2i", 0.2298, 0.7609, 0.0669], ["Br", "2i", 0.2676, 0.1939, 0.2255], ["Br", "2i", 0.3284, 0.7177, 0.5638]], "relaxed_in": "r²SCAN+rVV10", "starting_structure": "a calculated one from the Materials Project"}, "ground_state": {"method": "r²SCAN+rVV10", "program": "dft", "energy_above_hull_meV_per_atom": 321, "magnetic_order": "none"}, "notes_on_the_results": {"notes": ["The gap of these bands, 0.79 eV, is well under HSE06's with spin–orbit coupling, 1.56, so their edges may be other states than the real ones, or have other shapes.", "The remaining notes are on the crystal's structure and ground state.", "At its size, the gap in r²SCAN+rVV10 is typically 20 to 40% too narrow, by our tests, and can be under half the real one."], "on_the_method": {"known_error": "We have no test on bands as narrow as its electrons', whose masses depend strongly on the functional, and whose real carriers often hop as small polarons."}}, "run_times": {"this_property": ["r²SCAN+rVV10 single point with band energies, 6 runs (16 atoms, 80 k-points): from 9 s (bands at 1 k-point) to 23 s (bands at 320 k-points) on 16 vCPUs (AMD EPYC), summing to 1.7 min.", "BoltzTraP2, band interpolation and Boltzmann transport (16 atoms, 4 bands, 464 irreducible k-points): 7 s on 4 vCPUs (Intel Xeon).", "Together these used 28 vCPU-minutes."]}}